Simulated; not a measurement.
{"step": "CH3N(C)CH3* → CH3N(C)CH2* + H*", "face": "Ru(0001)", "about": "Part of a network of reactions for the thermal atomic layer deposition of Ru on itself. The slab was cut from the crystal at rev-vdW-DF2's lattice (a = 2.711, c = 4.276 Å), and is 6.4 Å thick, with its lowest 50% of atoms held. In rev-vdW-DF2's tests of this slab with Cl, CO and an adatom, a finer k-mesh than the energies' moved an energy of adsorption by up to 0.01 eV (0.5%), a wider cell (where the site was the same) by 0.01 eV (0.6%), and more held layers by 0.07 eV (3.3%), where the percentages are of those energies' mean size.", "method": "Plane-wave PAW DFT in our DFT code. rev-vdW-DF2 made the structures and vibrations, from starts that learned potentials proposed, and r²SCAN+rVV10, optB88-vdW and RPBE are single points on those structures. optB88-vdW is close kin to rev-vdW-DF2, so their agreement shows little, and RPBE has no dispersion, so it binds large fragments too weakly. A star marks what is adsorbed. Each fragment is alone in its cell on a clean face, where a film that grows is crowded and rough. Energies are electronic, with no zero-point energy unless they say so. The slab is Ru64, with its lowest 32 atoms held, in a cell of 1.02 nm² by 25 Å, with a dipole correction. Its k-mesh is 2×2 shifted for structures and 3×3 shifted for energies, which are extrapolated from a Gaussian smearing of 0.2 eV. Each energy had a search for lower electronic states. rev-vdW-DF2's also tested for a magnet, and the other methods have spin only where it found one. Wavenumbers are with the slab held still, so by the reduced mass the stretch of a bond to one of its atoms is too low, by up to about half where that atom is much the lighter. Reactants and products are each at their lowest found, and apart, from runs that aren't among those timed here. Atoms count as bonded within 1.22 times the sum of their covalent radii plus 0.1 Å, and hollows of different stacking aren't told apart.", "search": "The learned potential PET-MAD began 18 scans and 40 guesses with the bonds half made, and refined the lowest, which it also tried at 24 other places. Another learned potential climbed from 32 copies of the lowest tops. DFT tried 3 of the lowest paths, and a lower one may exist. Moves between sites and conformers are taken to be faster than the step. One calculator jumped between all these structures, which is the likely cause of any warning on its trajectory's energy.", "known_errors": ["Against 15 barriers of small molecules on Ru, Rh, Ir and NiAl, derived from measurements (three are those of functionals that match molecular beams, one of them RPBE), the mean absolute error was 0.41 eV (46% of the mean size) in rev-vdW-DF2, 0.50 (55%) in r²SCAN+rVV10, 0.35 (39%) in optB88-vdW and 0.16 (18%) in RPBE. On average rev-vdW-DF2 put the 7 from the gas 0.56 eV (77%) too low, the 5 splittings on the surface 0.29 eV (31%) too low and the 3 recombinations 0.28 eV (22%) too high. In rev-vdW-DF2, 29 differences between them of over 0.2 eV (0.87 on average) were 58% off, and 86% had the right sign. So rev-vdW-DF2 missed our pass mark (0.2 eV and 25%, with differences under 50% off and 85% right in sign). RPBE met it. Trends between faces are barely tested. No measured case had a halogen, a precursor or a large ligand, or was on Mo or a silicide.", "A random 162 steps were searched again on PET-MAD alone, about three times as hard and from another seed. In rev-vdW-DF2 its top was over 0.1 eV lower (about 14% of a typical barrier) in 24, and that much higher in 11. Only 10 of the lower ones were converged saddles that lead to the products, and those were at most 0.5 eV lower.", "As a test of the program alone, VASP made r²SCAN+rVV10 single points on the same structures for 1099 steps of smaller fragments without spin. Its barriers differed from our DFT code's by a mean 0.004 eV (0.6% of their mean size), and by at most 0.03."], "outcome": "The top is a saddle that was converged on DFT's forces, with a negative curvature along its mode. DFT relaxations from its two sides gave the structures before and after it. Those could stop at 0.05 eV/Å, so either may be a shelf and no true minimum.", "top_above_the_reactants_eV": {"rev-vdW-DF2": 0.83, "r²SCAN+rVV10": 0.83, "optB88-vdW": 0.95, "RPBE": 1.02, "range": "0.19 eV, 21% of their mean size (0.12 eV without RPBE)"}, "reaction_energy_eV": {"rev-vdW-DF2": -0.02, "r²SCAN+rVV10": -0.05, "optB88-vdW": 0.07, "RPBE": 0.17, "range": "0.22 eV, of values near zero (0.12 eV without RPBE)", "signs": "differ"}, "rates": {"about": "By transition-state theory, at kT/h over the highest in free energy of the top and the two sides, with no tunnelling, diffusion or count of equivalent paths. Where two fragments meet, a constant is per site, and is to be multiplied by both coverages. The adsorbate's atoms vibrate harmonically on a rigid slab, with imaginary modes and those under 50 cm⁻¹ raised to that, which understates the entropy of what is loosely bound.", "°C": [200, 300, 400], "forward": {"rev-vdW-DF2_zero_point_change_to_the_top_eV": -0.17, "rev-vdW-DF2_prefactor_over_the_top_at_300_°C_per_s": "1.8e+12", "log10_rate_constant_per_s": {"rev-vdW-DF2": [5.2, 6.5, 7.4], "r²SCAN+rVV10": [5.1, 6.4, 7.3], "optB88-vdW": [3.9, 5.4, 6.4], "RPBE": [3.2, 4.8, 5.9], "range": [2.0, 1.7, 1.5], "range_without_RPBE": [1.3, 1.1, 1.0]}}, "backward": {"rev-vdW-DF2_zero_point_change_to_the_top_eV": -0.02, "rev-vdW-DF2_prefactor_over_the_top_at_300_°C_per_s": "9.8e+12", "log10_rate_constant_per_s": {"rev-vdW-DF2": [4.1, 5.7, 6.8], "r²SCAN+rVV10": [3.7, 5.4, 6.6], "optB88-vdW": [3.8, 5.5, 6.6], "RPBE": [4.2, 5.8, 6.9], "range": [0.5, 0.4, 0.3], "range_without_RPBE": [0.4, 0.3, 0.2]}}}, "in_rev-vdW-DF2": {"apart": {"CH3N(C)CH3*": "C to 3 Ru; N to 1 Ru", "CH3N(C)CH2*": "C to 3 Ru; N to 1 Ru; C to 1 Ru", "H*": "H to 3 Ru"}, "along_the_path": {"before": {"eV_against_the_top_on_the_structures_mesh": -0.84, "parting_C3–H4_Å": 1.1, "bonded": "C to 3 Ru; N to 1 Ru"}, "top": {"eV_against_the_top_on_the_structures_mesh": 0.0, "parting_C3–H4_Å": 1.5, "bonded": "C to 3 Ru; N to 1 Ru; C to 1 Ru; H to 1 Ru"}, "after": {"eV_against_the_top_on_the_structures_mesh": -0.55, "parting_C3–H4_Å": 2.36, "bonded": "C to 3 Ru; N to 1 Ru; C to 1 Ru; H to 3 Ru"}}, "at_the_top": {"bonds_to_the_slab_Å": {"C1–Ru(s)": [1.98, 2.01, 2.09], "N2–Ru(s)": [2.19], "C3–Ru(s)": [2.35], "H4–Ru(s)": [1.73]}, "own_bonds_Å": {"C1–N2": 1.42, "N2–C3": 1.48, "N2–C7": 1.47}, "bader_charge_e": -0.53, "bader_charges_e": {"C1": -0.15, "N2": -1.0, "C3": 0.13, "C7": 0.31}, "work_function_eV": {"clean": 5.3, "with_it": 4.36}, "d_band_centre_of_the_bonded_atoms_when_clean_eV": -1.46, "largest_move_of_a_slab_atom_Å": 0.13, "wavenumbers_cm-1": "996i 119 150 199 219 304 349 352 475 510 566 659 743 836 979 1052 1089 1124 1146 1226 1379 1399 1424 1434 1610 2910 2925 2998 3010 3041", "structure_Å": "C1 0.00 0.00 1.23; N2 -0.31 1.10 2.07; C3 -1.75 1.38 2.27; H4 -2.45 0.43 1.34; H5 -1.88 2.44 2.54; H6 -2.16 0.75 3.07; C7 0.57 1.45 3.19; H8 0.28 0.87 4.08; H9 1.60 1.21 2.91; H10 0.49 2.52 3.39; Ru(s) 1.50 -0.75 0.11; Ru(s) 0.09 1.69 0.01; Ru(s) -1.35 -0.83 0.04; Ru(s) -2.61 1.62 0.10"}}, "run_times": ["a search for a fragment's poses with the learned potential PET-MAD (74 atoms): 618 s on 16 vCPUs (Intel Xeon).", "a search for a step's saddles with the learned potential PET-MAD (74 atoms): 805 s on 16 vCPUs (Intel Xeon).", "rev-vdW-DF2 search for a saddle and its ends in our DFT code, with the learned potential PET-MAD choosing the steps (74 atoms): 599 s on 16 vCPUs (AMD EPYC).", "rev-vdW-DF2 relaxation of a slab in our DFT code (64 atoms): 29 s on 16 vCPUs (AMD EPYC).", "rev-vdW-DF2 single point on a slab in our DFT code, with a search for lower electronic states, 3 runs (64 to 74 atoms): 18 to 626 s each on 16 vCPUs (AMD EPYC).", "r²SCAN+rVV10 single point on a slab in our DFT code, with a search for lower electronic states, 2 runs (64 to 74 atoms): 115 to 355 s each on 16 vCPUs (AMD EPYC, Intel Xeon).", "optB88-vdW single point on a slab in our DFT code, with a search for lower electronic states, 2 runs (64 to 74 atoms): 35 to 72 s each on 16 vCPUs (AMD EPYC).", "RPBE single point on a slab in our DFT code, with a search for lower electronic states, 2 runs (64 to 74 atoms): 31 to 126 s each on 16 vCPUs (AMD EPYC, Intel Xeon).", "searches for saddles and their ends with a learned potential, and not DFT (74 atoms): 16 s on one shared H100.", "rev-vdW-DF2 force constants of an adsorbate by finite differences in our DFT code, 2 runs (74 atoms): 417 to 569 s each on 16 vCPUs (AMD EPYC, Intel Xeon)."]}